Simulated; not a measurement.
{"formula": "LaPdSbO6", "space_group": "P312", "property": "band gap", "method": {"name": "HSE06, without phonons or spin–orbit coupling, but for the values that name the coupling", "program": "dft", "known_error": "We have no test on such crystals, and in our tests on nine compounds of Pd, Pt or Ir without moments, none an oxide, fluoride or chloride, HSE06 missed the measured gap by 0.3 eV on average, either way."}, "notes": ["If this gap lies between the filled and the empty d levels of Pd, excitations within that shell can absorb light far below it.", "HSE06's band edges were sought on its k-mesh, at points where the ground state's bands lie at or near their edges, and where its own levels pointed to a narrower gap. So a place that symmetry doesn't fix is usually taken from those bands, and is only rough.", "The change that spin–orbit coupling makes to the gap is from HSE06 made self-consistent with it.", "Coordinates of k are in the reciprocal axes of the conventional cell."], "structure": {"cell": {"a": 5.232, "c": 5.237}, "sites": [["La", "1a", 0, 0, 0], ["Pd", "1d", "1/3", "2/3", 0.5], ["Sb", "1f", "2/3", "1/3", 0.5], ["O", "6l", 0.3673, 0.0014, 0.7107]], "relaxed_in": "r²SCAN", "starting_structure": "a calculated one, made by putting other elements into a structure from the Materials Project or the Crystallography Open Database and relaxing it with the learned potential PET-OMat"}, "values": {"band_gap_eV": 3.55, "gap_type": "indirect, but nearly direct", "valence_top_at": "K", "conduction_bottom_at": "near k = (0.66, −0.33, 0.09)", "least_direct_gap_eV": 3.56, "least_direct_gap_at": "near k = (0.66, −0.33, 0.05)", "band_gap_with_spin_orbit_eV": 3.5, "least_direct_gap_with_spin_orbit_eV": 3.51}, "ground_state": {"method": "r²SCAN", "program": "dft", "energy_above_hull_meV_per_atom": 0, "band_gap_eV": 2.22, "band_gap_with_spin_orbit_eV": 2.17, "magnetic_order": "none"}, "notes_on_the_results": {"notes": ["At their nearest, the two edges' k-points lie 0.10 Å⁻¹ apart."]}, "run_times": {"this_property": ["HSE06 single point with band energies, 2 runs (9 atoms): 19 s (4×4×4 k-mesh, bands at 3 k-points) and 23 s (81 k-points, bands at 8 k-points) on 16 vCPUs.", "HSE06+SOC single point with band energies (9 atoms, 4×4×4 k-mesh, bands at 3 k-points): 91 s on 16 vCPUs (AMD EPYC).", "Together these used 35 vCPU-minutes."]}}